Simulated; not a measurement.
{"formula": "EuYbPd2Pb4", "space_group": "Amm2", "property": "magnetic ground state among collinear orders", "method": {"name": "r²SCAN", "program": "dft", "known_error": "On compounds whose moments are Eu's in our tests, it told rightly whether a magnet has a net moment or is an antiferromagnet in 40 of 65, gave a net moment to 25 of the 51 antiferromagnets, and gave moments to all 6 that have no magnetic order. Its competing phases and elements may have used any of our builds. Put on one zero, their energies agreed within 0.13 meV per atom in nine of ten, but about one magnetic run in fifty ended in another state."}, "notes": ["The moments are spins alone, and a site's is that within a sphere whose radius is about 0.4 of its atom's shortest bond.", "The values with spin–orbit coupling rest on a further run, with no atom moved and the spins started along c. All the others leave it out.", "r²SCAN puts Eu's filled 4f levels too high, which narrows the gap of a compound of divalent Eu or closes it, and its volume can be 5% too small. r²SCAN binds trivalent Yb too weakly, by about 0.6 eV for each Yb atom beyond its usual error, and divalent YbCl₂ by 0.4, in our tests against measurement. It also puts Yb's filled 4f levels too high, which narrows the gap of a compound of divalent Yb or closes it.", "r²SCAN can choose the wrong magnetic order in a metal."], "caution": "Some of these results are doubtful; see the notes after them.", "structure": {"cell": {"a": 7.663, "b": 4.577, "c": 11.553}, "sites": [["Eu", "2a", 0, 0, 0], ["Yb", "2b", 0.5, 0, 0.1471], ["Pd", "2a", 0, 0, 0.2701], ["Pd", "2b", 0.5, 0, 0.8797], ["Pb", "4c", 0.2108, 0, 0.7135], ["Pb", "4c", 0.2936, 0, 0.4319]], "relaxed_in": "r²SCAN", "starting_structure": "a calculated one from the Open Quantum Materials Database"}, "values": {"magnetic_order": "antiferromagnetic", "kind_of_order_is_decided_in_this_method": false, "net_moment_μB_per_formula_unit": 0.0, "site_moments_μB": {"Eu": [6.86, -6.86]}, "with_spin_orbit": {"sizes_of_spin_moments_μB": {"Eu": 6.81}}, "without_it_on_the_same_k_points": {"sizes_of_spin_moments_μB": {"Eu": 6.86}}, "list_of_orders": [{"order": "the ground state's order (spins opposed in none of the Eu–Eu pairs at 4.56 Å, none at 6.23 Å and all at 7.67 Å)", "energy_meV_per_magnetic_atom": -2.9}, {"order": "spins opposed in all of the Eu–Eu pairs at 4.56 Å, half at 6.23 Å and all at 7.67 Å", "energy_meV_per_magnetic_atom": -2.2}, {"order": "spins opposed in all of the Eu–Eu pairs at 4.56 Å, half at 6.23 Å and none at 7.67 Å", "energy_meV_per_magnetic_atom": -0.2}, {"order": "parallel spins", "energy_meV_per_magnetic_atom": 0}]}, "ground_state": {"method": "r²SCAN", "program": "dft", "energy_above_hull_meV_per_atom": 20}, "notes_on_the_results": {"notes": ["By their coarse meshes of k-points, the list's energies can be several meV off.", "The magnetic order is undecided, since the lowest states are too close to rank with confidence. One of them has a net moment of 7.0 μB per formula unit, and the values are for another. Spins are parallel out to 6.21 Å, and opposed in all of the Eu–Eu pairs at 7.66 Å and in all at 8.93 Å. The spins form alternating (100) layers, 7.7 Å apart.", "This is the lowest state found from six collinear starts. The list's distances and energies, per Eu, are from rougher runs with fewer k-points, on the structure relaxed from parallel spins. With the two compared states relaxed and with the full k-points, this state lies 1.9 meV per Eu below parallel spins. The list leaves out further states, from +2.6 up.", "Spin–orbit coupling takes the ground state's density of states at the Fermi level from 0.53 to 0.85 per eV per atom. So large a change may come from a sharp peak, and is then unreliable."]}}